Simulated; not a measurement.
{"formula": "Am2Ge", "space_group": "P-62m", "property": "magnetic ground state among collinear orders", "method": {"name": "r²SCAN", "program": "dft", "known_error": "On compounds of Ce, Yb and the actinides in our tests, it told rightly whether a magnet has a net moment or is an antiferromagnet in 29 of 41, and gave moments to 30 of 43 that have no magnetic order."}, "notes": ["The moments are spins alone, and a site's is that within a sphere whose radius is about 0.4 of its atom's shortest bond.", "A label such as Am1 counts that element's sites, in the structure's order.", "The values with spin–orbit coupling rest on a further run, with no atom moved and the spins started along c. All the others leave it out.", "The polarisation is averaged over about 0.1 eV.", "Nearly all the compounds of Am from which the hull is built are copies of like elements' compounds, so a missing competing phase is likelier than usual.", "A partly filled 5f shell has several states in r²SCAN, and a calculation can end in one that is up to 0.1 eV per atom above the lowest, with another gap and another ranking of the magnetic orders. In our tests, r²SCAN's volumes for metals with moments on americium ran from 4 to 15% too large. In our tests against measurement, r²SCAN bound trivalent americium too weakly, by about 0.8 eV for each Am atom, and tetravalent by 0.4. So it can make americium divalent where it really isn't.", "The moments on americium are the spins alone, without the orbital moment. In trivalent americium, the usual kind, the orbital moment cancels the spin, so americium may really have no moment.", "DFT can miss strong correlation in the 5f bands of americium, so the real states at the Fermi level may be quite different.", "r²SCAN can give a metal moments that are too large, or that the real one lacks, and can choose the wrong order."], "caution": "Some of these results are doubtful; see the notes after them.", "values": {"magnetic_order": "ferromagnetic", "kind_of_order_is_decided_in_this_method": true, "net_moment_μB_per_formula_unit": 14.01, "magnetisation_T": 2.0, "site_moments_μB": {"Am1": 6.62, "Am2": 6.41, "Ge1": -0.26, "Ge2": -0.25}, "spin_polarisation_at_fermi_level_percent": 98, "with_spin_orbit": {"sizes_of_spin_moments_μB": {"Am": {"from": 6.18, "to": 6.4}, "Ge": 0.24}, "net_spin_moment_μB_per_formula_unit": 13.71}, "without_it_on_the_same_k_points": {"sizes_of_spin_moments_μB": {"Am": {"from": 6.41, "to": 6.62}, "Ge": 0.25}, "net_spin_moment_μB_per_formula_unit": 14.01}, "list_of_orders": [{"order": "parallel spins", "energy_meV_per_magnetic_atom": 0}, {"order": "spins opposed in 2/3 of the Am1–Am2 pairs at 3.46 Å, none of the Am2–Am2 pairs at 3.57 Å and none of the Am1–Am2 pairs at 3.62 Å", "energy_meV_per_magnetic_atom": 58}, {"order": "spins opposed in none of the Am1–Am2 pairs at 3.46 Å, none of the Am2–Am2 pairs at 3.57 Å and 2/3 of the Am1–Am2 pairs at 3.62 Å", "energy_meV_per_magnetic_atom": 69}, {"order": "spins opposed in all of the Am1–Am2 pairs at 3.46 Å, 2/3 of the Am2–Am2 pairs at 3.57 Å and 1/3 of the Am1–Am2 pairs at 3.62 Å", "energy_meV_per_magnetic_atom": 111}]}, "structure": {"cell": {"a": 7.93, "c": 4.508}, "sites": [["Am", "3f", 0.4083, 0, 0], ["Am", "3g", 0.7398, 0, 0.5], ["Ge", "1a", 0, 0, 0], ["Ge", "2d", "1/3", "2/3", 0.5]], "relaxed_in": "r²SCAN", "starting_structure": "a guess, made by putting other elements into another crystal's structure, with its cell estimated from like compounds, by learned potentials and a fit to DFT's volumes"}, "ground_state": {"method": "r²SCAN", "program": "dft", "energy_above_hull_meV_per_atom": 12}, "notes_on_the_results": {"notes": ["By their coarse meshes of k-points, the list's energies can be several meV off.", "The crystal lies 12 meV per atom above another structure of this formula, one built by analogy with a form of Eu₂Ge, in space group Pnma.", "This is the lowest state found from nine collinear starts. The list's distances and energies, per Am, are from rougher runs with fewer k-points, on the structure relaxed from parallel spins. With the two compared states relaxed and with the full k-points, the best other state lies 56 meV per Am higher. The list leaves out further states, from +77 up.", "Spin–orbit coupling takes the ground state's density of states at the Fermi level from 0.81 to 1.06 per eV per atom. So large a change may come from a sharp peak, and is then unreliable."]}}